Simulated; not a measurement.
{"material": "amorphous Nb₂Zr₂O₉ on monolayer WSe₂", "family": "amorphous insulators on monolayer channels", "design": {"channel": "WSe2", "host": "Zr", "guest": "Nb", "share": 0.5, "nitrogen": 0}, "what": "one periodic stack of amorphous Nb₂Zr₂O₉ and monolayer WSe₂, with two interfaces", "formula": "Nb18W12Zr18H8O85Se24", "method": "A stack is periodic, with one perfect trigonal prismatic sheet of 12 formula units between the two faces of a film of the insulator. The film was melted and quenched alone by the learned potential PET-MAD, with every mass set to 25 u, and four hydrogens on each face, which extra anions balance (two H₂O in an oxide). Restraints kept it within 21 Å, the anions apart, and each hydrogen on an anion near its face. That potential, with D3's dispersion, laid the sheet on the film and set the stack's height. Then r²SCAN+rVV10 relaxed its atoms for up to about eight steps at Γ, and r²SCAN at one other k-point lined up the sheet and the film's middle by the potentials at their atoms. The insulator's edges are medians over 6 cells of the glass alone, which PET-MAD quenched and r²SCAN relaxed. They are from PBE0 with 1/ε∞ of exact exchange, in one snapshot of PET-MAD's zero-point and 300 K vibrations. The sheet is cut from the 2H crystal, as r²SCAN+rVV10 relaxes that. Its edges are the free sheet's in HSE06, each moved as spin–orbit coupling moves r²SCAN's. The code is our DFT code, but for the crystal, the spin–orbit shifts and the glass's ε∞, which are VASP's.", "check_against_measurements": {"summary": "This method failed its check, against 20 barriers for holes by photoemission on MoS₂ and WS₂ of one or more layers. A change of insulator was 1.31 eV off (root mean square), where 0.5 was allowed and predicting no change gives 1.28. The values were 1.0 eV off, and the worst, one each of TiO₂ and ZnO, 2.5 eV. Three changes of channel on silica were 0.95 eV off, against 0.57. Six conduction edges by internal photoemission were from 0.4 eV too low to 1.4 eV too high. These figures are from before hydrogen was tethered to the anions in the melt. The channel's gap, which the barrier for electrons subtracts, is unchecked, as are the density, the permittivity and the bonds.", "properties": {}}, "caveats": ["The barriers rest on the dipoles of the film's faces, which the potential and the assumed amount of hydrogen set, and the standard errors leave that out. The potential feels no long-range field, and nothing keeps a film unpolarised. So a stack's barriers are for the film's middle, between faces whose own can differ by 2 eV. An insulator that is grown on a sheet may meet it quite differently, and its screening of the sheet's gap isn't included.", "A stack has a gap if r²SCAN gives it over 0.3 eV at its one k-point. The others are averaged in, and the mean is unsound if they are the majority.", "By our own rule, a cell is partly crystallised if its cations' strongest Bragg peak is over half a perfect crystal's. Glassy ones have 0.15 to 0.4 of it, and some lie between.", "The hybrid's gaps of these glasses can miss those of real films by about 2 eV either way. Silica's is 9.9 eV against a measured 8.9 (Afanas'ev and Stesmans, 2000).", "The quick quench leaves defects in some films, such as molecules of water, or silicon with under four anions."], "this_stack": {"electron_barrier_ev": 0.105, "hole_barrier_ev": 3.476, "r2scan_gap_at_one_k_point_ev": 1.468}, "mean_of_all_stacks": {"electron_barrier_ev": 0.132, "hole_barrier_ev": 3.449, "percent_with_a_gap": 100.0}, "partly_crystallised": false, "strongest_bragg_peak_of_the_cations": 0.318, "closest_pair_across_without_hydrogen": {"atoms": "Se–O", "angstrom": 2.95}, "hydrogens_on_no_anion": 0, "oxygens_with_two_or_more_hydrogens": 0, "quench_ps": 14.7, "structure_from_learned_potential": {"lattice_angstrom": [[11.424, 0.0, 0.0], [-5.712, 9.894, 0.0], [0.0, 0.0, 24.627]], "sites_fractional": [["W", 0.1716, 0.6733, 0.0662], ["Se", 0.8369, 0.3385, 0.9986], ["Se", 0.837, 0.3384, 0.1329], ["W", 0.3385, 0.0066, 0.0667], ["Se", 0.0043, 0.6733, 0.9989], ["Se", 0.0043, 0.6738, 0.1325], ["W", 0.1716, 0.1735, 0.0664], ["Se", 0.8368, 0.8378, 0.9999], ["Se", 0.8382, 0.8399, 0.1342], ["W", 0.3376, 0.5056, 0.0665], ["Se", 0.0037, 0.1714, 0.9986], ["Se", 0.0038, 0.1728, 0.1329], ["W", 0.5038, 0.8389, 0.067], ["Se", 0.1716, 0.5063, 0.9987], ["Se", 0.1699, 0.5058, 0.1333], ["W", 0.5035, 0.3388, 0.0667], ["Se", 0.1726, 0.0073, 0.9995], ["Se", 0.1712, 0.0069, 0.1342], ["W", 0.6703, 0.672, 0.0672], ["Se", 0.3379, 0.3395, 0.9988], ["Se", 0.3372, 0.3392, 0.1342], ["W", 0.8371, 0.0052, 0.0665], ["Se", 0.5047, 0.6729, 0.9994], ["Se", 0.5036, 0.6721, 0.1346], ["W", 0.6697, 0.1714, 0.0661], ["Se", 0.3384, 0.8399, 0.999], ["Se", 0.3369, 0.8393, 0.1343], ["W", 0.837, 0.5057, 0.0661], ["Se", 0.5041, 0.1727, 0.9986], ["Se", 0.505, 0.1729, 0.1343], ["W", 0.0048, 0.8407, 0.0664], ["Se", 0.6702, 0.5058, 0.9992], ["Se", 0.6714, 0.5053, 0.1342], ["W", 0.0043, 0.3391, 0.0656], ["Se", 0.6701, 0.0038, 0.9992], ["Se", 0.6713, 0.0066, 0.1342], ["O", 0.5765, 0.1732, 0.7182], ["O", 0.7527, 0.1212, 0.873], ["O", 0.8562, 0.0772, 0.576], ["Zr", 0.7067, 0.2901, 0.6627], ["O", 0.8031, 0.9056, 0.883], ["O", 0.0573, 0.4514, 0.5655], ["O", 0.6183, 0.3479, 0.5159], ["O", 0.2262, 0.107, 0.5969], ["O", 0.8961, 0.779, 0.6831], ["O", 0.1178, 0.2712, 0.6003], ["O", 0.3479, 0.0042, 0.5473], ["O", 0.241, 0.625, 0.6429], ["Zr", 0.287, 0.5699, 0.7087], ["O", 0.3292, 0.3687, 0.3955], ["O", 0.0994, 0.02, 0.6943], ["O", 0.4494, 0.0086, 0.3803], ["Nb", 0.9627, 0.467, 0.7525], ["O", 0.2646, 0.1163, 0.8175], ["O", 0.7363, 0.746, 0.2679], ["O", 0.2821, 0.3991, 0.5141], ["O", 0.8606, 0.8348, 0.4547], ["Nb", 0.0704, 0.6515, 0.4067], ["Zr", 0.5934, 0.1885, 0.34], ["Nb", 0.65, 0.9604, 0.6191], ["O", 0.4445, 0.2064, 0.2994], ["O", 0.1353, 0.4935, 0.7643], ["Zr", 0.4255, 0.2392, 0.57], ["Zr", 0.0376, 0.9332, 0.408], ["O", 0.9081, 0.7887, 0.3514], ["O", 0.7174, 0.2473, 0.2771], ["Zr", 0.4603, 0.5791, 0.5741], ["O", 0.3554, 0.2013, 0.4938], ["O", 0.0129, 0.0736, 0.3615], ["O", 0.3917, 0.8636, 0.4694], ["Nb", 0.6642, 0.7108, 0.4577], ["O", 0.2357, 0.2711, 0.2953], ["O", 0.4974, 0.9403, 0.6589], ["Nb", 0.0494, 0.1875, 0.3026], ["Nb", 0.1505, 0.9188, 0.5624], ["O", 0.8973, 0.522, 0.8091], ["Zr", 0.8925, 0.9554, 0.7024], ["O", 0.0128, 0.3137, 0.2507], ["O", 0.1724, 0.7454, 0.5542], ["O", 0.8167, 0.3243, 0.4774], ["O", 0.1383, 0.9126, 0.4851], ["Zr", 0.7137, 0.4193, 0.4384], ["O", 0.0398, 0.8941, 0.8809], ["O", 0.2579, 0.365, 0.702], ["Nb", 0.7608, 0.6101, 0.6514], ["O", 0.6198, 0.2965, 0.8154], ["O", 0.6859, 0.5882, 0.4069], ["O", 0.6536, 0.5814, 0.7197], ["O", 0.9043, 0.5885, 0.4397], ["O", 0.1147, 0.8253, 0.6328], ["O", 0.4683, 0.0307, 0.8027], ["Nb", 0.4695, 0.427, 0.6911], ["O", 0.7028, 0.8325, 0.5215], ["Nb", 0.8824, 0.8365, 0.8348], ["O", 0.0187, 0.8306, 0.7801], ["Nb", 0.4695, 0.9299, 0.7368], ["Nb", 0.1045, 0.844, 0.715], ["O", 0.0445, 0.5606, 0.3445], ["Zr", 0.6832, 0.1566, 0.8041], ["O", 0.5634, 0.124, 0.4653], ["O", 0.7025, 0.0877, 0.3701], ["O", 0.0609, 0.6569, 0.708], ["O", 0.4837, 0.3813, 0.7665], ["O", 0.4525, 0.58, 0.6692], ["Zr", 0.383, 0.8312, 0.548], ["O", 0.3578, 0.2177, 0.6898], ["O", 0.157, 0.838, 0.3936], ["Nb", 0.9514, 0.259, 0.6198], ["O", 0.3881, 0.7461, 0.7493], ["O", 0.7304, 0.8772, 0.656], ["O", 0.5493, 0.5706, 0.5035], ["Zr", 0.7033, 0.4886, 0.7851], ["Nb", 0.6714, 0.212, 0.5297], ["O", 0.9785, 0.9174, 0.5617], ["Zr", 0.0687, 0.6164, 0.6196], ["O", 0.9669, 0.4024, 0.6667], ["O", 0.2917, 0.9482, 0.728], ["Nb", 0.7491, 0.6396, 0.3272], ["O", 0.8685, 0.5573, 0.6123], ["O", 0.9758, 0.2834, 0.3452], ["O", 0.6017, 0.4023, 0.6491], ["O", 0.852, 0.2807, 0.7626], ["O", 0.5961, 0.0115, 0.5502], ["Zr", 0.5796, 0.9626, 0.4269], ["O", 0.9773, 0.5188, 0.2299], ["O", 0.3901, 0.38, 0.6072], ["Zr", 0.2245, 0.2495, 0.455], ["Nb", 0.4148, 0.3337, 0.3351], ["O", 0.9923, 0.1584, 0.6802], ["O", 0.8036, 0.528, 0.304], ["Nb", 0.8809, 0.9792, 0.5168], ["O", 0.9602, 0.044, 0.2517], ["O", 0.5794, 0.7814, 0.4171], ["O", 0.5463, 0.3154, 0.3893], ["O", 0.8588, 0.9378, 0.7795], ["O", 0.3316, 0.6309, 0.5315], ["O", 0.6613, 0.6367, 0.6017], ["O", 0.5104, 0.7784, 0.5919], ["O", 0.6447, 0.9885, 0.7585], ["O", 0.2381, 0.0968, 0.4051], ["O", 0.8142, 0.2875, 0.5824], ["O", 0.7913, 0.4614, 0.7149], ["O", 0.1631, 0.591, 0.4511], ["Nb", 0.1641, 0.4715, 0.5051], ["O", 0.5655, 0.1963, 0.5984], ["Zr", 0.9017, 0.3957, 0.2947], ["O", 0.0376, 0.0766, 0.4707], ["Zr", 0.4161, 0.1721, 0.7692], ["O", 0.7539, 0.654, 0.8329], ["Zr", 0.3408, 0.0229, 0.4488], ["Nb", 0.1836, 0.2004, 0.6586], ["O", 0.7839, 0.3402, 0.3785], ["O", 0.7601, 0.1357, 0.6579], ["O", 0.783, 0.0605, 0.4645], ["O", 0.5411, 0.5018, 0.3113], ["Zr", 0.8711, 0.2302, 0.4169], ["O", 0.0681, 0.3184, 0.4562], ["H", 0.0475, 0.3465, 0.2149], ["H", 0.9693, 0.5978, 0.2351], ["H", 0.8943, 0.9507, 0.2604], ["H", 0.6561, 0.7052, 0.2458], ["H", 0.199, 0.0399, 0.8385], ["H", 0.7863, 0.1786, 0.9044], ["H", 0.7852, 0.9811, 0.8795], ["H", 0.0449, 0.9344, 0.9159]]}, "structure_after_r2scan": {"lattice_angstrom": [[11.424, 0.0, 0.0], [-5.712, 9.894, 0.0], [0.0, 0.0, 24.627]], "sites_fractional": [["W", 0.205, 0.6771, 0.0661], ["Se", 0.8709, 0.3433, 0.998], ["Se", 0.8699, 0.3431, 0.133], ["W", 0.3719, 0.0106, 0.0664], ["Se", 0.0385, 0.6778, 0.9981], ["Se", 0.0382, 0.6785, 0.133], ["W", 0.2057, 0.1776, 0.0662], ["Se", 0.8708, 0.8428, 0.9994], ["Se", 0.872, 0.8437, 0.1344], ["W", 0.3711, 0.51, 0.0665], ["Se", 0.0378, 0.1763, 0.9982], ["Se", 0.0388, 0.1773, 0.1333], ["W", 0.5381, 0.8435, 0.0669], ["Se", 0.2054, 0.5108, 0.9982], ["Se", 0.204, 0.5103, 0.1342], ["W", 0.5384, 0.3435, 0.0665], ["Se", 0.2061, 0.0115, 0.9985], ["Se", 0.2054, 0.0111, 0.1343], ["W", 0.7046, 0.6761, 0.0668], ["Se", 0.372, 0.3443, 0.9985], ["Se", 0.3717, 0.3436, 0.1344], ["W", 0.871, 0.01, 0.0666], ["Se", 0.5382, 0.6769, 0.999], ["Se", 0.5379, 0.6764, 0.1346], ["W", 0.7038, 0.1759, 0.066], ["Se", 0.3722, 0.8439, 0.9986], ["Se", 0.371, 0.8436, 0.1344], ["W", 0.8712, 0.5107, 0.0659], ["Se", 0.5378, 0.1769, 0.9982], ["Se", 0.5384, 0.1769, 0.1345], ["W", 0.0389, 0.8449, 0.0662], ["Se", 0.7042, 0.5103, 0.9984], ["Se", 0.7054, 0.5097, 0.1346], ["W", 0.0383, 0.344, 0.0657], ["Se", 0.704, 0.0087, 0.999], ["Se", 0.705, 0.0108, 0.1347], ["O", 0.5578, 0.1634, 0.7165], ["O", 0.7468, 0.124, 0.8713], ["O", 0.8458, 0.0745, 0.5764], ["Zr", 0.6944, 0.282, 0.6641], ["O", 0.78, 0.8955, 0.8824], ["O", 0.0496, 0.4543, 0.5641], ["O", 0.6125, 0.347, 0.5167], ["O", 0.2154, 0.1049, 0.5966], ["O", 0.8856, 0.7742, 0.6832], ["O", 0.108, 0.27, 0.6002], ["O", 0.3388, 0.0046, 0.5487], ["O", 0.2333, 0.6269, 0.6424], ["Zr", 0.2759, 0.5679, 0.7084], ["O", 0.3287, 0.3749, 0.3984], ["O", 0.0884, 0.0161, 0.6933], ["O", 0.4414, 0.0092, 0.3814], ["Nb", 0.9504, 0.4647, 0.7511], ["O", 0.2511, 0.1117, 0.8158], ["O", 0.7328, 0.7519, 0.2679], ["O", 0.2744, 0.4019, 0.5154], ["O", 0.8529, 0.8366, 0.4563], ["Nb", 0.0631, 0.6578, 0.4074], ["Zr", 0.5854, 0.1907, 0.3409], ["Nb", 0.6431, 0.955, 0.6168], ["O", 0.4342, 0.2075, 0.302], ["O", 0.1202, 0.4856, 0.7629], ["Zr", 0.418, 0.2345, 0.5702], ["Zr", 0.0274, 0.9389, 0.4078], ["O", 0.8996, 0.7897, 0.3534], ["O", 0.7078, 0.2508, 0.2783], ["Zr", 0.447, 0.5743, 0.5736], ["O", 0.3478, 0.2023, 0.4943], ["O", 0.9935, 0.0823, 0.3679], ["O", 0.3828, 0.8652, 0.4699], ["Nb", 0.656, 0.71, 0.4579], ["O", 0.2256, 0.2747, 0.2992], ["O", 0.4905, 0.9381, 0.6577], ["Nb", 0.0397, 0.1878, 0.3041], ["Nb", 0.1397, 0.9178, 0.5626], ["O", 0.8829, 0.515, 0.808], ["Zr", 0.8826, 0.9519, 0.7027], ["O", 0.9773, 0.2837, 0.2511], ["O", 0.1615, 0.7458, 0.553], ["O", 0.8097, 0.3219, 0.478], ["O", 0.1308, 0.9169, 0.4856], ["Zr", 0.7073, 0.4208, 0.4393], ["O", 0.0316, 0.9075, 0.8786], ["O", 0.248, 0.3612, 0.7017], ["Nb", 0.752, 0.6061, 0.6504], ["O", 0.6064, 0.2932, 0.8125], ["O", 0.6798, 0.5902, 0.4073], ["O", 0.6399, 0.5779, 0.7182], ["O", 0.8979, 0.5901, 0.4419], ["O", 0.1062, 0.8225, 0.6333], ["O", 0.4588, 0.0297, 0.802], ["Nb", 0.4596, 0.4243, 0.6896], ["O", 0.6926, 0.8318, 0.5227], ["Nb", 0.8686, 0.8361, 0.8355], ["O", 0.0056, 0.829, 0.7791], ["Nb", 0.4588, 0.9286, 0.735], ["Nb", 0.0928, 0.8394, 0.7151], ["O", 0.0332, 0.5682, 0.3452], ["Zr", 0.6706, 0.1536, 0.8039], ["O", 0.5535, 0.1259, 0.4656], ["O", 0.6952, 0.0897, 0.3713], ["O", 0.0484, 0.6519, 0.7079], ["O", 0.4702, 0.3784, 0.7651], ["O", 0.4389, 0.5761, 0.6679], ["Zr", 0.3728, 0.8315, 0.5485], ["O", 0.3467, 0.2134, 0.6888], ["O", 0.1496, 0.8449, 0.3944], ["Nb", 0.941, 0.2553, 0.6209], ["O", 0.3771, 0.7442, 0.7481], ["O", 0.723, 0.8736, 0.6549], ["O", 0.5422, 0.5711, 0.5041], ["Zr", 0.69, 0.4871, 0.7839], ["Nb", 0.6654, 0.2104, 0.5294], ["O", 0.9675, 0.9142, 0.5637], ["Zr", 0.0591, 0.6139, 0.6183], ["O", 0.9617, 0.4025, 0.6657], ["O", 0.2808, 0.9445, 0.7275], ["Nb", 0.742, 0.6419, 0.3262], ["O", 0.8607, 0.5576, 0.6098], ["O", 0.9757, 0.2963, 0.3461], ["O", 0.5908, 0.3973, 0.648], ["O", 0.8283, 0.2772, 0.7554], ["O", 0.5873, 0.0083, 0.5485], ["Zr", 0.5715, 0.9635, 0.428], ["O", 0.9863, 0.5195, 0.2334], ["O", 0.38, 0.3755, 0.607], ["Zr", 0.2173, 0.2521, 0.4559], ["Nb", 0.4073, 0.3376, 0.3363], ["O", 0.9828, 0.1557, 0.6804], ["O", 0.7959, 0.5294, 0.3042], ["Nb", 0.8717, 0.9766, 0.5173], ["O", 0.9727, 0.0351, 0.2582], ["O", 0.5727, 0.7826, 0.4178], ["O", 0.5397, 0.3183, 0.3905], ["O", 0.8486, 0.9379, 0.7798], ["O", 0.324, 0.6327, 0.5304], ["O", 0.6483, 0.6307, 0.6022], ["O", 0.4992, 0.7758, 0.592], ["O", 0.6332, 0.9866, 0.7576], ["O", 0.2289, 0.1012, 0.4051], ["O", 0.8058, 0.2857, 0.5836], ["O", 0.7802, 0.4627, 0.7125], ["O", 0.1575, 0.5948, 0.4498], ["Nb", 0.1567, 0.4754, 0.5039], ["O", 0.5586, 0.1917, 0.5982], ["Zr", 0.8939, 0.397, 0.2954], ["O", 0.0308, 0.0783, 0.4738], ["Zr", 0.4029, 0.168, 0.7685], ["O", 0.7449, 0.6521, 0.8312], ["Zr", 0.3319, 0.0243, 0.4482], ["Nb", 0.1733, 0.197, 0.6582], ["O", 0.7768, 0.3412, 0.3797], ["O", 0.7493, 0.1297, 0.658], ["O", 0.7761, 0.0612, 0.4656], ["O", 0.5355, 0.5047, 0.3126], ["Zr", 0.8667, 0.23, 0.4164], ["O", 0.0624, 0.3199, 0.4562], ["H", 0.9812, 0.2754, 0.2121], ["H", 0.0081, 0.6117, 0.2388], ["H", 0.8923, 0.9456, 0.2607], ["H", 0.6601, 0.7153, 0.2417], ["H", 0.1823, 0.0421, 0.8387], ["H", 0.7789, 0.1731, 0.9049], ["H", 0.7647, 0.9729, 0.8805], ["H", 0.0323, 0.9371, 0.9154]]}, "definitions": "The barrier for holes is the channel's valence edge less the insulator's, and that for electrons is the insulator's conduction edge less the channel's. By our own rule, the glass's valence edge passes over one filled level for every 20 anions, which in oxides usually puts it 0.2 to 0.7 eV under the highest, and with nitrogen can put it further. Its conduction edge passes over up to as many empty levels that are spread over fewer than ten atoms.", "run_times": ["r²SCAN and HSE06 on the channel in our DFT code, 2 runs (3 to 12 atoms): 24 to 45 s each on 16 vCPUs (AMD EPYC, Intel Xeon).", "melt, quench and vibrations of the glass with PET-MAD, 6 runs (104 atoms): 1,375 to 3,407 s each on 4 vCPUs (AMD EPYC).", "r²SCAN relaxation of the glass in our DFT code, 6 runs (104 atoms): 131 to 710 s each on 16 vCPUs (AMD EPYC, Intel Xeon).", "levels of the glass in our DFT code, once with HSE06 and twice with dielectric-dependent PBE0, 6 runs (104 atoms): 234 to 483 s each on 16 vCPUs (AMD EPYC, Intel Xeon).", "melt and quench of the film with PET-MAD, 16 runs (129 atoms): 1,500 to 3,827 s each on 4 vCPUs (AMD EPYC, Intel Xeon).", "relaxation of the sheet on the film with PET-MAD and D3, 16 runs (165 atoms): 243 to 749 s each on 4 vCPUs (AMD EPYC, Intel Xeon).", "r²SCAN+rVV10 relaxation of the stack in our DFT code, 16 runs (165 atoms): 70 to 288 s each on 16 vCPUs (AMD EPYC, Intel Xeon)."]}